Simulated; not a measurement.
{"formula": "Au6InSn", "space_group": "I4/mmm", "property": "optical response and colour of a metal", "method": {"name": "r²SCAN", "program": "dft", "known_error": "In our tests on 21 metals, its reflectance near 633 nm missed the measured one by 4 percentage points in the median, but by 19 to 28 in copper, TiN and AuAl₂, and in an earlier test by 38 in VN."}, "notes": ["The spectrum is that of independent particles, without local fields or spin–orbit coupling. The free electrons' damping isn't calculated, but taken as 0.1 eV. The transitions between bands are smeared by 0.1 eV, and their lifetimes, which would smooth peaks and dips, are left out.", "A reflectance is a flat surface's at normal incidence, and the colour is that of its mirror reflection in daylight. They and ε are means over polarisations. The film is free-standing and has that mean ε, and the sunlight is AM1.5G. The sphere is far smaller than the wavelength, and a value for a range is a mean over photon energy.", "r²SCAN puts the filled d bands of Au too high, so any transitions from them begin too low, in a true metal by some tenths of an eV.", "The lowest plasmon is taken as the first energy at which ε₁ rises through zero with an ε₂ under 2, or under 5 if that zero is sharp. The strongest peak of energy loss can lie far higher. Over 8 eV ε₁ often grazes zero, so the plasmon can be many eV wide, and another zero could have counted. Its energy hasn't been tested against measurement."], "values": {"unscreened_plasma_energy_of_free_electrons_eV": 7.07, "least_unscreened_plasma_energy_over_polarisations_eV": 6.88, "polarisation_of_plasmon_and_onset": "none, as they are those of the mean ε", "lowest_plasmon_eV": 9.98, "interband_onset_eV": null, "reflectance_percent": {"450 nm": 62, "550 nm": 67, "633 nm": 74, "650 nm": 75}, "permittivity_at_633_nm": {"ε1": -17, "ε2": 16}, "interband_ε2": {"0.5 eV": 93, "0.75 eV": 32, "1 eV": 23, "1.25 eV": 23, "1.5 eV": 31, "2 eV": 15, "3 eV": 9.8, "5 eV": 5.0}, "plasmonic_quality_−ε1/ε2_at_633_nm": 1.1, "colour_CIELAB": {"L*": 86, "a*": 3, "b*": 5, "C*": 6}, "sunlight_absorbed_by_an_opaque_piece_percent": 26, "daylight_through_a_10_nm_film_percent": 27, "width_of_hyperbolic_range_eV": 0.0, "absorption_of_a_small_sphere_in_water_um2_per_um3": {"400 to 700 nm": 17, "700 to 1350 nm": 3.3}, "mean_interband_ε2_from_800_to_2500_nm": 33}, "structure": {"cell": {"a": 5.219, "c": 11.281}, "sites": [["Au", "4e", 0, 0, 0.2478], ["Au", "8g", 0, 0.5, 0.1267], ["In", "2a", 0, 0, 0], ["Sn", "2b", 0, 0, 0.5]], "relaxed_in": "r²SCAN", "starting_structure": "a calculated one from the Alexandria database"}, "ground_state": {"method": "r²SCAN", "program": "dft", "energy_above_hull_meV_per_atom": 37, "magnetic_order": "none"}, "notes_on_the_results": {"notes": ["The free electrons' plasma energy is 7.07 eV (7.2 across c and 6.9 along c). With the transitions between bands, the lowest plasmon lies at 9.98 eV, where the mean ε₁ rises through zero and ε₂, with the free electrons' part, is 2.0.", "Up to 8 eV, the mean ε₂ of the transitions between bands has a local peak of 31 at 1.5 eV. It is already over 1 at 0.3 eV, the lowest energy that is looked at, so no onset is given. A clear window, in which it stays under 1 just above the plasmon, is looked for only where the plasmon lies under 5 eV.", "At 633 nm, depending on the polarisation, it reflects 77% across c and 68% along c, a contrast of 9 points.", "The absorption of a small sphere of it in water has no strong, clear peak between 0.5 and 5 eV, but rises to 99 μm² per μm³ by 5 eV. The sphere's plasmon needs ε₁ near −3.5 and a small ε₂."]}, "run_times": {"this_property": ["r²SCAN single point with independent-particle optics (8 atoms, 392 k-points, 196-point k-mesh for the optics, 117 bands, k·p interpolation between the k-points): 51 s on 4 vCPUs (AMD EPYC)."]}}